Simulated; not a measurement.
{"formula": "PSe", "space_group": "C2/m", "property": "band gap", "method": {"name": "HSE06, without phonons or spin–orbit coupling, but for the values that name the coupling", "program": "dft", "known_error": "In our tests on 150 semiconductors to which it gave 1 to 4 eV, HSE06 missed the measured gap by 0.3 eV on average, and was up to about 1 eV too narrow in ionic ones."}, "notes": ["HSE06's band edges were sought on its k-mesh, at points where the ground state's bands lie at or near their edges, and where its own levels pointed to a narrower gap. So a place that symmetry doesn't fix is usually taken from those bands, and is only rough.", "Coordinates of k are in the reciprocal axes of the conventional cell."], "caution": "The crystal's structure or ground state is in some doubt; see the notes after the results.", "values": {"band_gap_eV": 1.82, "gap_type": "indirect", "valence_top_at": "near k = (1, 0.14, −0.5)", "conduction_bottom_at": "near k = (1.05, 0, −0.17)", "least_direct_gap_eV": 2.24, "least_direct_gap_at": "zone-boundary point k = (1, 0, −0.5)", "band_gap_with_spin_orbit_eV": 1.81}, "structure": {"cell": {"a": 10.965, "b": 3.349, "c": 6.811, "beta": 118.79}, "sites": [["P", "4i", 0.0592, 0, 0.1867], ["Se", "4i", 0.2911, 0, 0.7963]], "relaxed_in": "r²SCAN+rVV10", "starting_structure": "a calculated one from the Alexandria database"}, "ground_state": {"method": "r²SCAN+rVV10", "program": "dft", "energy_above_hull_meV_per_atom": 76, "band_gap_eV": 1.26, "magnetic_order": "none"}, "notes_on_the_results": {"notes": ["The gap with spin–orbit coupling is HSE06's, less the 0.01 eV that the coupling takes from the gap in r²SCAN on this structure.", "The remaining notes are on the crystal's structure and ground state.", "The crystal lies 76 meV per atom above another structure of this formula, one from the Materials Project in space group P2_1/c."]}, "run_times": {"this_property": ["HSE06 single point with band energies (4 atoms, 144 k-points, bands at 5 k-points): 8 s on 16 vCPUs (AMD EPYC).", "r²SCAN single point, 2 runs (4 atoms): 7 s (108 k-points) and 21 s (400 k-points) on 4 vCPUs (Intel Xeon).", "r²SCAN single point with band energies, 4 runs (4 atoms, 108 k-points): from 5 s (bands at 10 k-points) to 22 s (bands at 157 k-points) on 4 vCPUs (Intel Xeon), summing to 43 s.", "r²SCAN+SOC single point with band energies (4 atoms, 108 k-points, with a search for the band edges over many further k-points): 3 s on 16 vCPUs (AMD EPYC).", "Together these used 7.7 vCPU-minutes.", "Of these, the runs added for a study of the band edges with spin–orbit coupling (methods run: r²SCAN, r²SCAN+SOC) used 5.5 vCPU-minutes.", "A calculation may also rest on runs that weren't added for it."]}}